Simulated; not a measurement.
{"formula": "Pt5ZnAs", "space_group": "P4/mmm", "property": "Bader charges", "method": {"name": "r²SCAN, with Bader's analysis of the density", "program": "our DFT code", "known_error": "In our tests on over 100 crystals, our DFT code's and VASP's mean charges of an element differed by 0.01 e in the median, and by about 0.3 e at most, in perchlorates, where our DFT code's match a calculation with all the electrons."}, "notes": ["Sites are numbered by element in the order of the structure's list, and are given only where an element's atoms differ by 0.05 e or more.", "A Bader charge is not an oxidation state: in a salt it's usually smaller, and in an alloy it also counts how the atoms share the space.", "Our own script averages the atoms' charges, and gives any maximum of the density on a bond between two like atoms of a non-metal or metalloid to those atoms.", "Electrons between the atoms, as in an electride, count as an atom's unless the density has a maximum there.", "The values leave out spin–orbit coupling."], "values": {"mean_charges_e": {"Pt": -0.25, "Zn": 0.85, "As": 0.43}, "charges_of_unlike_sites_e": {"Pt1": -0.3, "Pt2": -0.24}, "mean_basin_volumes_Å3": {"Pt": 17.4, "Zn": 9.8, "As": 12.8}}, "structure": {"cell": {"a": 3.924, "c": 7.121}, "sites": [["Pt", "1a", 0, 0, 0], ["Pt", "4i", 0, 0.5, 0.2762], ["Zn", "1c", 0.5, 0.5, 0], ["As", "1b", 0, 0, 0.5]], "relaxed_in": "r²SCAN", "starting_structure": "a calculated one from the Materials Project"}, "ground_state": {"method": "r²SCAN", "program": "our DFT code", "energy_above_hull_meV_per_atom": 0, "magnetic_order": "none"}, "run_times": {"this_property": ["Our DFT code, r²SCAN single point with Bader charges (7 atoms, 810 k-points): 10 s on 4 vCPUs (AMD EPYC)."]}}